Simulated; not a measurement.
{"formula": "CoPd7", "space_group": "I4/mmm", "property": "surface energy and work function", "of": {"face": "(1 1 4)", "termination": "CoPd7, with CoPd7 at 2.24 Å beneath it as cut"}, "method": {"name": "r²SCAN on a slab", "program": "dft", "known_error": "In our r²SCAN tests on four faces of Fe and Ni, work functions were 0.25 to 1.0 eV too low, and Fe's mean surface energy matched measurement; other magnets' are untested."}, "notes": ["The slab was started in the crystal's magnetic order, and no other was tried at the face.", "The surface stress is rough: in our test on one face of a metal, it went from 0.8 to 1.9 N/m with the mesh and the thickness.", "The moments are sizes, for each element's outermost atoms, however deep those lie. Each is within a sphere whose radius is about 0.4 of its atom's shortest bond, so a change in that bond at the face changes the value by that alone.", "The cut breaks 34.5 Pd–Pd (2.71 to 2.81 Å) and 11.5 Co–Pd (2.71 to 2.73 Å) bonds per nm², for the two new faces together.", "The slab is bare and stoichiometric. A learned potential (PET-OMat) chose its cut and starting positions, from which r²SCAN relaxed it. A reconstruction may have been missed, and no other thickness was tried.", "The remaining notes are on the crystal's structure and ground state.", "r²SCAN puts the magnetic metals Cr, Fe and Co too low in energy beside many of their compounds, so one that has been made can seem unstable, most of all where that element is among its competing phases.", "r²SCAN can give a metal moments that are too large, or that the real one lacks, and can choose the wrong order."], "values": {"surface_energy_J_per_m2": 1.56, "work_function_eV": 5.06, "tensile_surface_stress_averaged_over_directions_N_per_m": 2.1, "outer_atoms_move_out_from_slab_middle_A": {"Pd": -0.01, "Co": -0.14}, "moment_within_spheres_of_topmost_atoms_μB": {"Pd": 0.31, "Co": 2.39}, "their_moment_within_spheres_in_the_crystal_μB": {"Pd": 0.32, "Co": 2.36}}, "structure": {"cell": {"a": 3.863, "c": 15.661}, "sites": [["Co", "2a", 0, 0, 0], ["Pd", "2b", 0, 0, 0.5], ["Pd", "4e", 0, 0, 0.2513], ["Pd", "8g", 0, 0.5, 0.121]], "relaxed_in": "r²SCAN", "starting_structure": "a calculated one from the Alexandria database", "slab": {"atoms": 40, "thickness_A": 11.2, "surface_cell": {"a": 5.46, "b": 9.93, "gamma": 74.0}}}, "ground_state": {"method": "r²SCAN", "program": "dft", "energy_above_hull_meV_per_atom": 11, "magnetic_order": "ferromagnetic"}, "run_times": {"this_property": ["The learned potential PET-OMat, first guess at the structure, which DFT may not use (8 atoms): 8 s on 4 vCPUs (Intel Xeon).", "The learned potential PET-OMat, screening and relaxations of candidate slabs, 3 runs (at most 96 atoms): from 26 s (1 face) to 3.2 min (14 faces) on 16 vCPUs (AMD EPYC), summing to 4.2 min.", "r²SCAN relaxation in a fixed cell, 4 runs (spin-polarised, cell with vacuum): from 4.1 min (40 atoms, 28 k-points, 4 steps) to 6.0 min (24 atoms, 50 k-points, 5 steps) on 16 vCPUs, summing to 21 min.", "r²SCAN relaxation in a fixed cell (16 atoms, 100 k-points, spin-polarised, cell with vacuum, 4 steps): 4.2 min on 4 vCPUs (Intel Xeon Platinum 8375C).", "r²SCAN single point, 9 runs (spin-polarised): from 40 s (16 atoms, 196 k-points, cell with vacuum) to 7.6 min (24 atoms, 98 k-points, cell with vacuum) on 16 vCPUs, summing to 38 min.", "Together these used 17 vCPU-hours.", "These runs were for 5 cuts of its faces together."]}}